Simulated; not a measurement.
{"formula": "V4SiC2S", "space_group": "P-6m2", "property": "plasma frequency and Fermi velocity", "method": {"name": "r²SCAN", "program": "The DFT code and BoltzTraP2 26.3.1", "known_error": "In our tests on 28 metals, its plasma frequencies missed the measured ones by 13% in the median and were mostly too high, most of all in the magnets Fe and FeSn, at 1.7 and 2.6 times the measured."}, "notes": ["BoltzTraP2 interpolated the bands from 208 irreducible k-points. The sums over the Fermi surface are at 300 K, without spin–orbit coupling. The plasma frequency is Drude's, unscreened. All electrons are taken to have one mean free path λ, which isn't calculated. Correlations that make electrons heavier are left out."], "values": {"plasma_frequency_eV": 3.85, "rms_fermi_velocity_1e5_m_per_s": 3.35, "resistivity_times_mean_free_path_1e-16_ohm_m2": 12.2, "lowest_plasma_frequency_eV": 3.55, "highest_plasma_frequency_eV": 3.98, "resistivity_times_mean_free_path_along_best_axis_1e-16_ohm_m2": 11.0, "resistivity_times_mean_free_path_along_worst_axis_1e-16_ohm_m2": 15.4}, "structure": {"cell": {"a": 3.042, "c": 11.185}, "sites": [["V", "2g", 0, 0, 0.3526], ["V", "2h", "1/3", "2/3", 0.1634], ["Si", "1a", 0, 0, 0], ["C", "2i", "2/3", "1/3", 0.2568], ["S", "1d", "1/3", "2/3", 0.5]], "relaxed_in": "r²SCAN", "starting_structure": "a calculated one from the Open Quantum Materials Database"}, "ground_state": {"method": "r²SCAN", "program": "dft", "energy_above_hull_meV_per_atom": 106, "magnetic_order": "none"}, "notes_on_the_results": {"notes": ["The plasma frequency is 3.98 eV in the ab plane and 3.55 along c, with a root mean square of 3.85. On their own k-mesh, these sums have 0.56 states per eV and atom at the Fermi level.", "The resistivity times λ is 11.0 × 10⁻¹⁶ Ω m² in the ab plane and 15.4 along c, with a harmonic mean of 12.2."]}, "run_times": {"this_property": ["r²SCAN single point with band energies, 2 runs (8 atoms, 676 k-points): 18 s (bands at 81 k-points) and 20 s (bands at 208 k-points) on 4 vCPUs (AMD EPYC).", "r²SCAN single point with band energies (8 atoms, 676 k-points, bands at 320 k-points): 9 s on 16 vCPUs (AMD EPYC).", "BoltzTraP2, band interpolation and Boltzmann transport, 2 runs (8 atoms, 6 bands): 5 s (81 irreducible k-points) and 5 s (208 irreducible k-points) on 4 vCPUs (Intel Xeon).", "Together these used 5.6 vCPU-minutes."]}}